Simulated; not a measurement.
{"series": "Guests put into the same voids of amorphous Ru₈₀P₂₀, in which only the guest changes", "guest": "Re", "host": "amorphous Ru₈₀P₂₀", "what": "One extra Re atom, put in turn into each cell's roomiest void and the roomiest that lies 4.5 Å or more from that, and the lowest way that was found out of the place in which it comes to rest. That can be the site of a host atom, which it has pushed away. These are single hops, often uphill or with neighbours moving too, and not a path across the film.", "method": "Plane-wave PAW DFT in our DFT code, in neutral cells at the host's own lattice, with a Gaussian smearing of 0.1 eV and no vibrational terms. r²SCAN relaxed the atoms to about 0.025 eV/Å, and ran climbing-image elastic bands to 0.06, at the one k-point (¼, ¼, ¼) and without the program's default test that a top has only one unstable direction. Its energies are single points with a search for lower electronic states, on a shifted 2×2×2 mesh, with a smooth cutoff centred on 510 eV, and are extrapolated to no smearing. PBEsol and RPBE have the same structures, scaled to the host's volume in that functional, with no relaxation or search of their own, so a very low barrier can come out negative. They start from r²SCAN's state, or for a foreign guest from V to Ni afresh, with a moment on it.", "search": "The learned potential PET-MAD-S 1.6 let the guest fall, up to six times, to any lower state that it found within 2 Å or behind a barrier under 0.3 eV. It then pulled it in up to 16 directions until it rested in a well 2 Å or more away, and relaxed up to six of those paths. r²SCAN ran up to four of the lowest. From r²SCAN's start, another learned potential then made bands to up to 32 points around the guest, and r²SCAN ran up to three of the lowest. Where r²SCAN met a lower start, both searches proposed again from there, for up to six rounds in all. r²SCAN's lowest band from the last start that moves the guest 1.8 Å or more is given, with any that ends in a well preferred.", "definitions": "The solution energy is the cell's with the guest, less the host's and that of an atom of the guest's element. Where the host relaxed to a lower state once the guest was taken out, that state is the reference (host_settled_by_eV). The barrier is the path's top over its start, and the top over the element is the sum of those two. Any settling of the glass along the path counts in its top and end. An element's reference is its crystal, relaxed in each functional: hexagonal close-packed Re. A rate is (kT/h) exp(−barrier/kT), with that prefactor assumed, for a guest that is already at the start. It ignores the hop back, and so is no rate of diffusion. Neighbours lie within 0.45 Å of the sum of the two covalent radii. Charges and volumes are Bader's, and are null where the program warned of unstable basins at or beside the guest, and for Be, whose charges proved erratic. Moments are Hirshfeld's, and in a host that is otherwise no magnet a small one on the cell alone may be an artefact. atoms_near lists those within 3.6 Å of the guest, by their x, y and z from it in Å. band is at the one k-point, and gives each image's distance of the guest from its start in Å, and its energy in eV. Of the other bands, an unfinished one was usually stopped as too high, so its top is no saddle, and one to no well ends under 0.05 eV below its top. band's_warnings are the program's own codes. estimated_change_at_a_relaxed_volume_eV comes from the pressures and the bulk modulus, and isn't included in any value.", "lab_check": "This missed its check. In 16 scored cases in Pd–Cu–Si and Fe–Ni–B glasses, the main method's mean barrier was on average 58% from the measured activation energy of diffusion (as tabulated by Faupel et al., Rev. Mod. Phys., 2003), and too low in all, where our mark was 25%. So these single hops' barriers and rates shouldn't be taken for those of long-range diffusion. Changes between guests in one glass were off by a mean of 0.84 eV, or 95% of their measured size, and 29 of the 45 over 0.3 eV had the right sign. No solution energy was checked.", "known_errors": "Sites differ, so in nitrides and carbides a case's mean solution energy has a standard error of about 0.24 eV (34% of its typical size), and its mean barrier one of 0.23 eV (18%). In other hosts those are 0.16 eV (26%) and 0.18 eV (16%). A missed path leaves a barrier too high, and a missed site leaves a solution energy too high and usually its barrier too low. A settling of the glass that no run exposed counts as binding, and leaves a solution energy too low. The later rounds of the search lowered the first round's top by over 0.1 eV in 161 of 791 voids. In 5% of hops the motion across the top is chiefly the host's, so the barrier of the guest's own step may differ. In 15 cases, a search twice as hard from another seed moved 90 solution energies by a mean of 0.24 eV (31% of their mean size): 22 down and 14 up by over 0.1 eV, and at worst by 2.0. It moved 88 barriers by a mean of 0.29 eV (22% of their mean size): 22 down and 24 up by over 0.1 eV, and at worst by 2.5. It moved those 15 cases' mean barriers by a mean of 0.16 eV (12% of their mean size). Going from the one k-point to the mesh moved 1309 barriers of voids and vacancies by a mean of 0.05 eV (5% of their mean size), and a 3×3×3 mesh then moved 16 voids' barriers by a mean of 0.02 eV (1% of their mean size). VASP's r²SCAN, on the same structures, differed from 23 barriers by a mean of 0.005 eV (0.5% of their mean size). The test of a top's order left 13 voids' barriers unchanged, 12 of them in metallic glasses. Three more, in trial cells of nitrides, gave no comparison, as the repeat found a lower start. No larger cell was tried.", "the_host": {"cells": "3 periodic cells with no surface, chosen from four or five for a low energy and no strong Bragg peak, though so small a cell can be partly ordered or demixed. Learned potentials quenched them from the melt (NEP89, under 1 GPa, at about 2 and 40 K/ps). The learned PET-MAD-S 1.6 annealed each briefly and kept whichever of 500 or more local disturbances, swaps of unlike atoms among them, lowered it, and r²SCAN relaxed it to about zero stress. Such a glass can still settle further, and a deposited film can be more porous, less pure or crystalline.", "atoms_in_a_cell": {"P": 20, "Ru": 80}, "in_r²SCAN_without_spin": {"density_g_cm3": 10.66, "one_cell's_rough_bulk_modulus_GPa": 290, "states_at_the_Fermi_level_per_eV_and_atom": 0.82, "mean_Bader_charges_e": {"P": -0.18, "Ru": 0.04}}}, "over_the_voids": {"solution_energy_eV": {"count": 6, "mean": {"r²SCAN": 0.89, "PBEsol": 0.78, "RPBE": 0.8}, "r²SCAN's_range": [0.15, 2.42], "r²SCAN's_standard_error": 0.35, "methods'_agreement_beyond_0.05_eV": {"on_each_member's_sign": {"agree": 5, "disagree": 0, "too_close_to_tell": 1}, "on_each_pair's_order": {"agree": 13, "disagree": 0, "too_close_to_tell": 2}}}, "barrier_eV": {"count": 6, "mean": {"r²SCAN": 1.22, "PBEsol": 1.3, "RPBE": 1.15}, "r²SCAN's_range": [0.79], "r²SCAN's_standard_error": 0.2, "methods'_agreement_beyond_0.05_eV": {"on_each_member's_sign": {"agree": 6, "disagree": 0}, "on_each_pair's_order": {"agree": 13, "disagree": 1, "too_close_to_tell": 1}}}, "top_over_the_element_eV": {"count": 6, "mean": {"r²SCAN": 2.11, "PBEsol": 2.08, "RPBE": 1.95}, "r²SCAN's_range": [0.97, 3.84], "r²SCAN's_standard_error": 0.4, "methods'_agreement_beyond_0.05_eV": {"on_each_member's_sign": {"agree": 6, "disagree": 0}, "on_each_pair's_order": {"agree": 14, "disagree": 0, "too_close_to_tell": 1}}}}, "voids": [{"cell": 1, "solution_energy_eV": {"r²SCAN": 1.06, "PBEsol": 0.99, "RPBE": 0.99}, "barrier_eV": {"r²SCAN": 0.94, "PBEsol": 0.99, "RPBE": 0.87}, "top_over_the_element_eV": {"r²SCAN": 2.0, "PBEsol": 1.98, "RPBE": 1.86}, "end_over_start_eV": {"r²SCAN": -0.18, "PBEsol": -0.15, "RPBE": -0.16}, "log10_of_the_hop's_rate_per_s": {"100 °C": {"r²SCAN": 0.1, "PBEsol": -0.5, "RPBE": 1.1, "spread": 1.6}, "400 °C": {"r²SCAN": 6.1, "PBEsol": 5.7, "RPBE": 6.6, "spread": 0.9}}, "in_r²SCAN": {"start's_distance_from_the_void_Å": 0.8, "at_the_start": {"neighbours": {"P": {"count": 1, "shortest_Å": 2.45, "mean_Å": 2.45}, "Ru": {"count": 11, "shortest_Å": 2.45, "mean_Å": 2.77}}, "charge_e": 0.45, "volume_Å³": 13.9, "moment_μB": 0.0}, "host_atoms_displaced_over_1_Å_at_the_start": {"Ru": 1}, "rise_in_the_cell's_pressure_on_insertion_GPa": 3.47, "estimated_change_at_a_relaxed_volume_eV": {"solution_energy": -0.18, "barrier": -0.04}, "at_the_top": {"neighbours": {"P": {"count": 3, "shortest_Å": 2.73, "mean_Å": 2.8}, "Ru": {"count": 9, "shortest_Å": 2.44, "mean_Å": 2.66}}, "charge_e": 0.51, "volume_Å³": 13.7, "moment_μB": 0.0}, "moving_most_across_the_top": "Ru, 4.9 Å from the guest", "at_the_end": {"neighbours": {"P": {"count": 3, "shortest_Å": 2.49, "mean_Å": 2.68}, "Ru": {"count": 10, "shortest_Å": 2.5, "mean_Å": 2.77}}, "charge_e": 0.49, "volume_Å³": 14.3, "moment_μB": 0.0}, "jump_Å": 2.1, "neighbours_left_behind": 6, "other_atoms_that_moved_over_1_Å": ["Ru 2.2", "Ru 1.9", "P 1.0"], "band": [[0.0, 0.0], [0.1, 0.09], [0.3, 0.21], [0.4, 0.4], [0.7, 0.7], [0.9, 0.73], [1.2, 0.97], [1.5, 0.85], [1.7, 0.19], [1.8, -0.04], [2.1, -0.22]], "other_bands'_tops_eV": ["1.16", "1.45 (unfinished)", "1.97 (unfinished)", "2.06 (unfinished)", "2.17 (unfinished)", "2.44 (unfinished)"], "moved_with_spin": false, "rise_in_the_cell's_pressure_from_start_to_top_GPa": 0.37}}, {"cell": 1, "solution_energy_eV": {"r²SCAN": 0.47, "PBEsol": 0.46, "RPBE": 0.42}, "barrier_eV": {"r²SCAN": 0.88, "PBEsol": 1.05, "RPBE": 0.8}, "top_over_the_element_eV": {"r²SCAN": 1.35, "PBEsol": 1.51, "RPBE": 1.22}, "end_over_start_eV": {"r²SCAN": 0.53, "PBEsol": 0.68, "RPBE": 0.51}, "log10_of_the_hop's_rate_per_s": {"100 °C": {"r²SCAN": 1.1, "PBEsol": -1.3, "RPBE": 2.0, "spread": 3.3}, "400 °C": {"r²SCAN": 6.6, "PBEsol": 5.3, "RPBE": 7.1, "spread": 1.8}}, "in_r²SCAN": {"start's_distance_from_the_void_Å": 0.8, "at_the_start": {"neighbours": {"P": {"count": 2, "shortest_Å": 2.56, "mean_Å": 2.59}, "Ru": {"count": 9, "shortest_Å": 2.46, "mean_Å": 2.6}}, "charge_e": 0.45, "volume_Å³": 13.2, "moment_μB": 0.0, "atoms_near": "Ru -0.43 2.20 -1.01; Ru -1.07 1.53 1.71; Ru -0.80 -1.24 2.08; Ru -0.41 -0.07 -2.52; P 1.36 1.68 1.37; Ru 2.36 0.83 -0.56; Ru -1.61 -1.92 -0.52; Ru 1.63 -1.54 -1.27; P 0.48 -2.52 0.52; Ru -2.56 0.49 -0.86; Ru 2.02 -1.09 1.64; P -2.93 -0.40 1.25"}, "host_atoms_displaced_over_1_Å_at_the_start": {"P": 1, "Ru": 2}, "rise_in_the_cell's_pressure_on_insertion_GPa": 3.47, "estimated_change_at_a_relaxed_volume_eV": {"solution_energy": -0.18, "barrier": -0.13}, "at_the_top": {"neighbours": {"P": {"count": 2, "shortest_Å": 2.36, "mean_Å": 2.57}, "Ru": {"count": 10, "shortest_Å": 2.55, "mean_Å": 2.68}}, "charge_e": 0.39, "volume_Å³": 13.9, "moment_μB": 0.0, "atoms_near": "P -0.08 -2.24 0.75; Ru 2.02 -1.05 -1.16; Ru 0.01 2.38 -0.93; Ru -0.12 0.30 -2.53; Ru -0.07 -0.70 2.50; Ru -2.21 1.01 -0.98; Ru -0.97 1.88 1.61; Ru -2.36 -0.24 1.28; Ru -0.41 -2.21 -1.59; P 1.32 2.01 1.38; Ru 2.52 1.29 -0.34; Ru 2.43 -0.77 1.57"}, "moving_most_across_the_top": "the guest", "at_the_end": {"neighbours": {"P": {"count": 1, "shortest_Å": 2.36, "mean_Å": 2.36}, "Ru": {"count": 11, "shortest_Å": 2.54, "mean_Å": 2.8}}, "charge_e": 0.33, "volume_Å³": 15.3, "moment_μB": 0.0}, "jump_Å": 2.18, "neighbours_left_behind": 5, "other_atoms_that_moved_over_1_Å": ["Ru 2.6", "P 2.1"], "band": [[0.0, 0.0], [0.1, 0.62], [0.2, 0.9], [0.5, 0.87], [0.5], [1.6, 0.48], [2.2, 0.62]], "band's_warnings": ["neb_end_point"], "other_bands'_tops_eV": ["1.38", "1.59 (unfinished)", "1.66 (unfinished)"], "moved_with_spin": false, "rise_in_the_cell's_pressure_from_start_to_top_GPa": 1.12}}, {"cell": 2, "solution_energy_eV": {"r²SCAN": 1.05, "PBEsol": 0.95, "RPBE": 0.91}, "barrier_eV": {"r²SCAN": 1.2, "PBEsol": 1.19, "RPBE": 1.09}, "top_over_the_element_eV": {"r²SCAN": 2.26, "PBEsol": 2.14, "RPBE": 2.0}, "end_over_start_eV": {"r²SCAN": 0.71, "PBEsol": 0.88, "RPBE": 0.67}, "log10_of_the_hop's_rate_per_s": {"100 °C": {"r²SCAN": -3.4, "PBEsol": -3.2, "RPBE": -1.8, "spread": 1.6}, "400 °C": {"r²SCAN": 4.1, "PBEsol": 4.2, "RPBE": 5.0, "spread": 0.9}}, "in_r²SCAN": {"start's_distance_from_the_void_Å": 0.9, "at_the_start": {"neighbours": {"P": {"count": 4, "shortest_Å": 2.36, "mean_Å": 2.69}, "Ru": {"count": 9, "shortest_Å": 2.49, "mean_Å": 2.7}}, "charge_e": 0.47, "volume_Å³": 13.6, "moment_μB": 0.0}, "host_atoms_displaced_over_1_Å_at_the_start": {"P": 1}, "rise_in_the_cell's_pressure_on_insertion_GPa": 2.77, "estimated_change_at_a_relaxed_volume_eV": {"solution_energy": -0.11, "barrier": -0.04}, "at_the_top": {"neighbours": {"P": {"count": 3, "shortest_Å": 2.38, "mean_Å": 2.61}, "Ru": {"count": 10, "shortest_Å": 2.55, "mean_Å": 2.86}}, "charge_e": 0.48, "volume_Å³": 14.7, "moment_μB": 0.0, "atoms_near": "P 1.29 2.00 -0.15; Ru 0.15 -2.50 -0.52; Ru -2.17 0.00 1.35; Ru 1.54 -0.77 -1.95; Ru 2.57 0.18 0.49; P -1.97 -1.85 0.02; P -1.72 1.85 -1.04; Ru -0.81 2.46 0.96; Ru -0.08 0.35 2.77; Ru 1.44 -1.74 1.86; Ru -0.92 0.76 -2.87; Ru -0.98 -2.44 2.04; Ru -1.71 -1.66 -2.38; Ru -3.38 0.01 -0.99"}, "moving_most_across_the_top": "the guest", "at_the_end": {"neighbours": {"P": {"count": 1, "shortest_Å": 2.6, "mean_Å": 2.6}, "Ru": {"count": 9, "shortest_Å": 2.43, "mean_Å": 2.62}}, "charge_e": 0.47, "volume_Å³": 14.6, "moment_μB": 0.0}, "jump_Å": 2.61, "neighbours_left_behind": 9, "other_atoms_that_moved_over_1_Å": ["Ru 1.5"], "band": [[0.0, 0.0], [0.1, 0.19], [0.2, 0.28], [0.3, 0.11], [0.3, 0.32], [0.9, 0.31], [1.1, 0.07], [1.2, 0.81], [1.8], [2.3, 0.96], [2.6, 0.73]], "other_bands'_tops_eV": ["2.08", "1.63 (unfinished)", "1.95 (unfinished)", "2.61 (unfinished)", "2.82 (unfinished)"], "moved_with_spin": false, "rise_in_the_cell's_pressure_from_start_to_top_GPa": 0.51}}, {"cell": 2, "took_the_site_of_a_host_atom": "Ru", "solution_energy_eV": {"r²SCAN": 2.42, "PBEsol": 2.22, "RPBE": 2.16}, "barrier_eV": {"r²SCAN": 1.42, "PBEsol": 1.52, "RPBE": 1.33}, "top_over_the_element_eV": {"r²SCAN": 3.84, "PBEsol": 3.75, "RPBE": 3.48}, "end_over_start_eV": {"r²SCAN": 0.6, "PBEsol": 0.64, "RPBE": 0.56}, "log10_of_the_hop's_rate_per_s": {"100 °C": {"r²SCAN": -6.3, "PBEsol": -7.7, "RPBE": -5.0, "spread": 2.7}, "400 °C": {"r²SCAN": 2.5, "PBEsol": 1.7, "RPBE": 3.2, "spread": 1.5}}, "in_r²SCAN": {"start's_distance_from_the_void_Å": 2.7, "at_the_start": {"neighbours": {"P": {"count": 1, "shortest_Å": 2.57, "mean_Å": 2.57}, "Ru": {"count": 10, "shortest_Å": 2.45, "mean_Å": 2.67}}, "charge_e": 0.43, "volume_Å³": 14.1, "moment_μB": 0.0}, "host_atoms_displaced_over_1_Å_at_the_start": {"P": 4, "Ru": 5}, "rise_in_the_cell's_pressure_on_insertion_GPa": 2.98, "estimated_change_at_a_relaxed_volume_eV": {"solution_energy": -0.13, "barrier": -0.08}, "at_the_top": {"neighbours": {"P": {"count": 1, "shortest_Å": 2.33, "mean_Å": 2.33}, "Ru": {"count": 10, "shortest_Å": 2.39, "mean_Å": 2.7}}, "charge_e": 0.4, "volume_Å³": 14.0, "moment_μB": 0.0}, "moving_most_across_the_top": "the guest", "at_the_end": {"neighbours": {"P": {"count": 1, "shortest_Å": 2.5, "mean_Å": 2.5}, "Ru": {"count": 10, "shortest_Å": 2.46, "mean_Å": 2.67}}, "charge_e": 0.45, "volume_Å³": 13.9, "moment_μB": 0.0}, "jump_Å": 2.11, "neighbours_left_behind": 4, "other_atoms_that_moved_over_1_Å": ["Ru 2.0", "Ru 1.6", "Ru 1.5", "P 1.4", "Ru 1.4"], "band": [[0.0, 0.0], [0.2, 0.21], [0.4, 0.75], [0.5, 0.99], [0.9, 1.24], [1.3, 1.44], [1.5], [1.9, 1.42], [2.0, 1.04], [2.1, 1.06], [2.1, 0.86]], "other_bands'_tops_eV": ["3.07 (unfinished)"], "moved_with_spin": false, "rise_in_the_cell's_pressure_from_start_to_top_GPa": 0.8}}, {"cell": 3, "solution_energy_eV": {"r²SCAN": 0.15, "PBEsol": -0.02, "RPBE": 0.16}, "end_over_start_eV": {"PBEsol": 1.81, "RPBE": 1.65}, "log10_of_the_hop's_rate_per_s": {"100 °C": {"r²SCAN": -15.7, "PBEsol": -16.3, "RPBE": -13.6, "spread": 2.7}, "400 °C": {"r²SCAN": -2.7, "PBEsol": -3.0, "RPBE": -1.5, "spread": 1.5}}, "in_r²SCAN": {"start's_distance_from_the_void_Å": 0.6, "at_the_start": {"neighbours": {"P": {"count": 2, "shortest_Å": 2.44, "mean_Å": 2.66}, "Ru": {"count": 11, "shortest_Å": 2.59, "mean_Å": 2.77}}, "charge_e": 0.43, "volume_Å³": 14.3, "moment_μB": 0.0}, "host_atoms_displaced_over_1_Å_at_the_start": {"P": 2, "Ru": 1}, "rise_in_the_cell's_pressure_on_insertion_GPa": 2.17, "estimated_change_at_a_relaxed_volume_eV": {"solution_energy": -0.07, "barrier": -0.06}, "at_the_top": {"neighbours": {"P": {"count": 3, "shortest_Å": 2.37, "mean_Å": 2.52}, "Ru": {"count": 8, "shortest_Å": 2.41, "mean_Å": 2.8}}, "charge_e": 0.51, "volume_Å³": 14.6, "moment_μB": 0.0}, "moving_most_across_the_top": "the guest", "at_the_end": {"neighbours": {"P": {"count": 2, "shortest_Å": 2.34, "mean_Å": 2.36}, "Ru": {"count": 8, "shortest_Å": 2.49, "mean_Å": 2.73}}, "charge_e": 0.46, "volume_Å³": 15.0, "moment_μB": 0.0}, "jump_Å": 2.47, "neighbours_left_behind": 8, "other_atoms_that_moved_over_1_Å": ["Ru 2.3", "Ru 1.2"], "band": [[0.0, 0.0], [0.1, 0.29], [0.3, 0.67], [0.5, 1.36], [0.6, 1.25], [0.9, 1.07], [1.0, 0.96], [1.4, 1.42], [2.0, 2.09], [2.4, 1.87], [2.5, 1.78]], "other_bands'_tops_eV": ["1.76 (to no well)", "2.84 (unfinished)", "3.27 (unfinished)", "3.38 (unfinished)"], "moved_with_spin": false, "rise_in_the_cell's_pressure_from_start_to_top_GPa": 0.77}}, {"cell": 3, "solution_energy_eV": {"r²SCAN": 0.19, "PBEsol": 0.07, "RPBE": 0.17}, "barrier_eV": {"r²SCAN": 0.79, "PBEsol": 0.88, "RPBE": 0.82}, "top_over_the_element_eV": {"r²SCAN": 0.97, "PBEsol": 0.94, "RPBE": 0.98}, "end_over_start_eV": {"r²SCAN": -0.01, "PBEsol": 0.16, "RPBE": 0.01}, "log10_of_the_hop's_rate_per_s": {"100 °C": {"r²SCAN": 2.3, "PBEsol": 1.0, "RPBE": 1.9, "spread": 1.3}, "400 °C": {"r²SCAN": 7.3, "PBEsol": 6.6, "RPBE": 7.0, "spread": 0.7}}, "host_settled_by_eV": {"r²SCAN": 0.13}, "in_r²SCAN": {"start's_distance_from_the_void_Å": 0.8, "at_the_start": {"neighbours": {"P": {"count": 3, "shortest_Å": 2.53, "mean_Å": 2.75}, "Ru": {"count": 8, "shortest_Å": 2.47, "mean_Å": 2.61}}, "charge_e": 0.53, "volume_Å³": 13.9, "moment_μB": 0.0}, "host_atoms_displaced_over_1_Å_at_the_start": {"P": 2, "Ru": 2}, "rise_in_the_cell's_pressure_on_insertion_GPa": 2.2, "estimated_change_at_a_relaxed_volume_eV": {"solution_energy": -0.06, "barrier": -0.03}, "at_the_top": {"neighbours": {"P": {"count": 2, "shortest_Å": 2.67, "mean_Å": 2.84}, "Ru": {"count": 10, "shortest_Å": 2.37, "mean_Å": 2.7}}, "charge_e": 0.47, "volume_Å³": 14.2, "moment_μB": 0.0, "atoms_near": "Ru 1.20 1.65 1.19; Ru 2.45 -0.27 -0.01; Ru -1.43 -1.32 1.53; Ru -0.26 0.56 -2.53; Ru -2.05 -1.27 -0.98; P -2.40 0.97 -0.61; Ru -0.64 2.56 -0.66; Ru 0.28 -2.73 -0.21; Ru 0.96 -0.69 2.62; P 2.07 0.90 -1.98; Ru -1.04 1.06 2.70; Ru 1.39 -1.48 -2.32; P -0.81 -2.28 -2.51; P 0.66 -2.85 2.07"}, "moving_most_across_the_top": "the guest", "at_the_end": {"neighbours": {"P": {"count": 1, "shortest_Å": 2.44, "mean_Å": 2.44}, "Ru": {"count": 10, "shortest_Å": 2.48, "mean_Å": 2.66}}, "charge_e": 0.43, "volume_Å³": 13.6, "moment_μB": 0.0}, "jump_Å": 2.14, "neighbours_left_behind": 5, "other_atoms_that_moved_over_1_Å": ["P 1.6", "Ru 1.4"], "band": [[0.0, 0.0], [0.2, 0.23], [1.0, 0.84], [1.3, 0.6], [1.3, 0.82], [1.7, 0.73], [1.7, 0.63], [1.7, 0.65], [2.1, -0.01], [2.1, 0.34], [2.1, 0.13]], "band_ended_unconverged_with_forces_eV_Å": {"at_its_top": 0.005, "largest": 0.1}, "other_bands'_tops_eV": ["1.13", "1.62", "1.37 (unfinished)", "1.62 (unfinished)", "1.63 (unfinished)"], "moved_with_spin": false, "rise_in_the_cell's_pressure_from_start_to_top_GPa": 0.46}}], "run_times": ["a search for paths on the learned potential PET-MAD-S 1.6 (101 atoms): 5,008 s on 16 vCPUs (AMD EPYC).", "r²SCAN relaxations and elastic bands in our DFT code, for a guest in a void, 17 runs (101 atoms): 43 to 168 s each on one H100.", "searches for saddles and their ends with a learned potential, and not DFT, 8 runs (101 atoms): 66 to 158 s each on one shared H100.", "a search for paths on the learned potential PET-MAD-S 1.6, 3 runs (101 atoms): 1,187 to 1,737 s each on 4 vCPUs (Intel Xeon).", "searches for lower electronic states, and single points in r²SCAN, PBEsol and RPBE, in our DFT code, 8 runs (100 to 101 atoms): 32 to 98 s each on one H100.", "r²SCAN relaxation of an element's crystal in our DFT code (2 atoms): 13 s on 8 vCPUs (AMD EPYC).", "PBEsol relaxation of an element's crystal in our DFT code (2 atoms): 9 s on 8 vCPUs (AMD EPYC).", "RPBE relaxation of an element's crystal in our DFT code (2 atoms): 10 s on 8 vCPUs (AMD EPYC).", "searches for lower electronic states, and single points in r²SCAN, PBEsol and RPBE, in our DFT code, 2 runs (100 atoms): 35 to 36 s each on one H200."]}